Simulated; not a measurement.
{"series": "Ru(dmbd)(CO)3* → Ru(CO)3* + dmbd* (dmbd is 2,3-dimethylbutadiene, C6H10) on RuAl(100)", "what_changes": "the layer that covers the face", "about": "These values are gathered from the members' own records, and the series may have further members that aren't given here. A pair of members is compared in the methods that have both. The methods disagree on it if two put it in opposite orders, each by more than any stated margin, and it's otherwise too close to tell if one is within that margin. Signs are counted likewise. A percentage is null where the mean size is within the margin. Agreement between methods doesn't show that they're right.", "quantities": [{"quantity": "the top above the free molecule, in eV", "methods_and_checks": ["Plane-wave PAW DFT. rev-vdW-DF2 made the structures and vibrations, from starts that learned potentials proposed, and r²SCAN+rVV10, optB88-vdW and RPBE are single points on those structures. optB88-vdW is close kin to rev-vdW-DF2, so their agreement shows little. RPBE has no dispersion, so it binds large fragments too weakly, to the slab and to each other. A star marks what is adsorbed. Energies are electronic, with no zero-point energy unless they say so. PET-MAD ran with D3 dispersion. A covered cell keeps its whole layer, and no barrier to getting through that is counted. Against 15 barriers of small molecules on Ru, Rh, Ir and NiAl, derived from measurements (three are those of functionals that match molecular beams, one of them RPBE), the mean absolute error was 0.41 eV (46% of the mean size) in rev-vdW-DF2, 0.50 (55%) in r²SCAN+rVV10, 0.35 (39%) in optB88-vdW and 0.16 (18%) in RPBE. On average rev-vdW-DF2 put the 7 from the gas 0.56 eV (77%) too low, the 5 splittings on the surface 0.29 eV (31%) too low and the 3 recombinations 0.28 eV (22%) too high. In rev-vdW-DF2, 29 differences between them of over 0.2 eV (0.87 on average) were 58% off, and 86% had the right sign. So rev-vdW-DF2 missed our pass mark (0.2 eV and 25%, with differences under 50% off and 85% right in sign). RPBE met it. Trends between faces are barely tested. No measured case had a halogen, a precursor or a large ligand, or was on Mo or a silicide. That check is of clean faces. Among spectators only two values were checked, water's binding among O on Ru and CO's barrier to burning among O on Rh (with 0.44 of a layer, against the measured 0.5), and the mean absolute error was 0.18 eV (20% of the mean size) in rev-vdW-DF2, 0.33 (37%) in r²SCAN+rVV10, 0.18 (21%) in optB88-vdW and 0.27 (30%) in RPBE. These are too few for a pass."], "members": [{"member": "none", "note": "The reactants are still whole on both sides of this saddle, so it only changes how they're bound.", "r²SCAN+rVV10": -0.82, "optB88-vdW": -1.06, "RPBE": 0.55}, {"member": "dmbd*, 2 in the cell, or 1.2 a nm² (dmbd is 2,3-dimethylbutadiene, C6H10)", "note": "Its own record lists doubts.", "rev-vdW-DF2": -0.61, "r²SCAN+rVV10": -0.57, "optB88-vdW": -0.92, "RPBE": 0.85}, {"member": "CH3CH(CH2)CH3*, 3 in the cell, or 1.9 a nm² (CH3CH(CH2)CH3 is isobutyl, C4H9)", "note": "The reactants are still whole on both sides of this saddle, so it only changes how they're bound. Its own record lists doubts.", "rev-vdW-DF2": -1.03, "r²SCAN+rVV10": -1.0, "optB88-vdW": -1.33, "RPBE": 0.69}, {"member": "Al*, 24 in the cell, or 14.9 a nm²", "note": "On the lowest proposed path DFT couldn't converge this step's saddle, so the barrier is only an estimate, which may be too high or too low. Its own record lists doubts.", "rev-vdW-DF2": -0.74, "r²SCAN+rVV10": -0.88, "optB88-vdW": -0.95, "RPBE": 1.13}, {"member": "H*, 26 in the cell, or 16.1 a nm²", "note": "The reactants are still whole on both sides of this saddle, so it only changes how they're bound. Its own record lists doubts.", "rev-vdW-DF2": -2.07, "r²SCAN+rVV10": -2.44, "optB88-vdW": -2.21, "RPBE": 0.09}, {"member": "Ru*, 36 in the cell, or 22.3 a nm²", "note": "In DFT a rough band between a minimum of the reactants and one of the products showed no saddle above both, so the top is the highest minimum on it. Its own record lists doubts. ", "rev-vdW-DF2": -5.29, "r²SCAN+rVV10": -5.29, "optB88-vdW": -5.03, "RPBE": -2.2}]}]}